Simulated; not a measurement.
{"formula": "Hf4AuC2As", "space_group": "P-6m2", "property": "plasma frequency and Fermi velocity", "method": {"name": "r²SCAN", "program": "The DFT code and BoltzTraP2 26.3.1", "known_error": "In our tests on 28 metals, its plasma frequencies missed the measured ones by 13% in the median and were mostly too high, most of all in the magnets Fe and FeSn, at 1.7 and 2.6 times the measured."}, "notes": ["BoltzTraP2 interpolated the bands from 2168 irreducible k-points. The sums over the Fermi surface are at 300 K, without spin–orbit coupling. The plasma frequency is Drude's, unscreened. All electrons are taken to have one mean free path λ, which isn't calculated. Correlations that make electrons heavier are left out."], "values": {"plasma_frequency_eV": 3.53, "rms_fermi_velocity_1e5_m_per_s": 4.3, "resistivity_times_mean_free_path_1e-16_ohm_m2": 18.4, "lowest_plasma_frequency_eV": 1.21, "highest_plasma_frequency_eV": 4.24, "resistivity_times_mean_free_path_along_best_axis_1e-16_ohm_m2": 12.9, "resistivity_times_mean_free_path_along_worst_axis_1e-16_ohm_m2": 127}, "structure": {"cell": {"a": 3.366, "c": 13.131}, "sites": [["Hf", "2g", 0, 0, 0.356], ["Hf", "2h", "1/3", "2/3", 0.1648], ["Au", "1a", 0, 0, 0], ["C", "2i", "2/3", "1/3", 0.2621], ["As", "1d", "1/3", "2/3", 0.5]], "relaxed_in": "r²SCAN", "starting_structure": "a calculated one from the Open Quantum Materials Database"}, "ground_state": {"method": "r²SCAN", "program": "dft", "energy_above_hull_meV_per_atom": 57, "magnetic_order": "none"}, "notes_on_the_results": {"notes": ["The plasma frequency is 4.24 eV in the ab plane and 1.21 along c, with a root mean square of 3.53. On their own k-mesh, these sums have 0.41 states per eV and atom at the Fermi level.", "The resistivity times λ is 12.9 × 10⁻¹⁶ Ω m² in the ab plane and 127 along c, with a harmonic mean of 18.4."]}, "run_times": {"this_property": ["r²SCAN single point with band energies, 2 runs (8 atoms, 432 k-points): 29 s (bands at 72 k-points) and 36 s (bands at 126 k-points) on 4 vCPUs (AMD EPYC).", "r²SCAN single point with band energies, 8 runs (8 atoms, 432 k-points): from 14 s (bands at 300 k-points) to 32 s (bands at 1,084 k-points) on 16 vCPUs (AMD EPYC), summing to 2.9 min.", "BoltzTraP2, band interpolation and Boltzmann transport, 5 runs (8 atoms, 6 bands): from 5 s (72 irreducible k-points) to 54 s (2,168 irreducible k-points) on 4 vCPUs (AMD EPYC), summing to 85 s.", "Together these used 56 vCPU-minutes."]}}